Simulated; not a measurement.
{"formula": "Y3BO6", "space_group": "Cmc2_1", "property": "electric field gradients and quadrupole couplings", "method": {"name": "r²SCAN", "program": "dft", "known_error": "In our tests on 74 crystals, 83 quadrupole couplings of various elements lay typically 10% from the measured ones, and within 25% four times in five, though small ones can be far off."}, "notes": ["The gradients are for atoms at rest. Vzz is the tensor's principal value of largest size. A coupling is the size of eQVzz/h, for the isotope's tabulated quadrupole moment Q (Stone, IAEA, INDC(NDS)-0833, 2021). A site's number counts its element's sites in the structure's order.", "The remaining notes are on the crystal's structure and ground state.", "The gap in r²SCAN is typically 20 to 30% too narrow, by our tests."], "caution": "Some of these results are doubtful; see the notes after them.", "structure": {"cell": {"a": 8.702, "b": 10.907, "c": 5.128}, "sites": [["Y", "4a", 0, 0.1056, 0], ["Y", "8b", 0.1909, 0.3914, 0.0447], ["B", "4a", 0, 0.3064, 0.5963], ["O", "4a", 0, 0.2946, 0.3039], ["O", "4a", 0, 0.4368, 0.6981], ["O", "8b", 0.1381, 0.2452, 0.7203], ["O", "8b", 0.1604, 0.0138, 0.2759]], "relaxed_in": "r²SCAN", "starting_structure": "a calculated one from the Alexandria database"}, "values": {"sites": {"Y1": {"Vzz_1e21_V_per_m2": -5.73, "asymmetry": 0.82}, "Y2": {"Vzz_1e21_V_per_m2": 8.22, "asymmetry": 0.88}, "B": {"Vzz_1e21_V_per_m2": -0.149, "asymmetry": 0.64, "Vzz_axis": "at 36° to its shortest bond (to O)", "isotope": "11B", "quadrupole_coupling_size_MHz": 0.146, "highest_NQR_line_MHz": 0.078}, "O1": {"Vzz_1e21_V_per_m2": 7.69, "asymmetry": 0.08, "isotope": "17O", "quadrupole_coupling_size_MHz": 4.76, "highest_NQR_line_MHz": 1.43}, "O2": {"Vzz_1e21_V_per_m2": 5.01, "asymmetry": 0.08, "isotope": "17O", "quadrupole_coupling_size_MHz": 3.1, "highest_NQR_line_MHz": 0.93}, "O3": {"Vzz_1e21_V_per_m2": 5.57, "asymmetry": 0.31, "isotope": "17O", "quadrupole_coupling_size_MHz": 3.45, "highest_NQR_line_MHz": 1.02}, "O4": {"Vzz_1e21_V_per_m2": -2.4, "asymmetry": 0.46, "isotope": "17O", "quadrupole_coupling_size_MHz": 1.49, "highest_NQR_line_MHz": 0.429}}}, "ground_state": {"method": "r²SCAN", "program": "dft", "energy_above_hull_meV_per_atom": 76, "magnetic_order": "none"}, "notes_on_the_results": {"notes": ["By Löwdin's projections, B's p orbital along the axis of Vzz holds 0.61 electrons, and the two across it 0.60 each on average. These counts move charge from anions to cations, so they compare only between sites with like neighbours, and to about 0.03 electron. In our tests an imbalance of under 0.2 electron followed the gradient poorly.", "Where the asymmetry is near 1, Vzz's sign and axis say little."]}, "run_times": {"this_property": ["r²SCAN single point with electric field gradients (20 atoms, 180 k-points): 33 s on 4 vCPUs (AMD EPYC).", "r²SCAN single point (20 atoms, 180 k-points): 45 s on 4 vCPUs (AMD EPYC).", "Together these used 5.2 vCPU-minutes."]}}